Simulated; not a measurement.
{"formula": "Cs4NpO5", "space_group": "I4/m", "property": "relaxed structure and formation energy", "method": {"name": "r²SCAN+rVV10", "program": "dft", "known_error": "On compounds of Pa to Cm in our tests, with or without rVV10, it missed over 50 measured formation enthalpies by 0.07 to 0.08 eV per atom and 147 volumes by 2.2% on average."}, "notes": ["A learned potential took the relaxation's first steps, and DFT finished it. No distortion of lower symmetry was looked for, except any that an order of spins or orbitals brings, so the crystal may be unstable against one.", "The values with spin–orbit coupling rest on a further run, with no atom moved and the spins started along c. All the others leave it out. With Pa to Cm we haven't tested the coupling's effect on the formation energy against measurement, and it can differ much between functionals and between programs.", "The hull is built from a list of measured and predicted phases of these elements, in the same method. Most of those were relaxed by a learned potential and then loosely by DFT, which in a few left the potential's cell as it was.", "In our tests the cohesive energies of Th to Cm missed by up to 1 eV per atom.", "A label such as O1 counts that element's sites, in the structure's order.", "The formation energy is relative to bcc Cs, α-Np and O₂ molecules.", "A partly filled 5f shell has several states in r²SCAN, and a calculation can end in one that is up to 0.1 eV per atom above the lowest, with another gap and another ranking of the magnetic orders.", "The moments on neptunium are the spins alone, without the orbital moment, which opposes the spin and is usually as large or larger. The real moments on neptunium, and their order, may be quite different, or they may vanish.", "Neptunium has no stable isotope, so this crystal is radioactive.", "Its gap is called direct or indirect in the zone of the magnetic cell, which is twice as large as the crystal's primitive cell and folds its bands. r²SCAN puts the filled 5f levels of neptunium too high and the empty ones too low, so the real gap may be much wider than r²SCAN's, as it was by 1.5 to 2 eV in our tests of three dioxides.", "With spin–orbit coupling a gap in r²SCAN+rVV10 is usually too narrow, so it needn't be nearer the real one than the gap without.", "r²SCAN+rVV10 can choose the wrong magnetic order, or give one to a crystal that really has none."], "caution": "Some of these results are doubtful; see the notes after them.", "structure": {"cell": {"a": 10.504, "c": 4.438}, "sites": [["Cs", "8h", 0.2289, 0.4181, 0], ["Np", "2a", 0, 0, 0], ["O", "2b", 0, 0, 0.5], ["O", "8h", 0.0921, 0.1684, 0]], "relaxed_in": "r²SCAN+rVV10", "before_relaxation": {"source": "a guess, made by putting other elements into another crystal's structure, and relaxing or resizing it with learned potentials", "space_group": "I4/m", "cell": {"a": 10.868, "c": 4.453}, "sites": [["Cs", "8h", 0.241, 0.4056, 0], ["Np", "2a", 0, 0, 0], ["O", "2b", 0, 0, 0.5], ["O", "8h", 0.0802, 0.1681, 0]]}}, "values": {"formation_energy_eV_per_atom": -2.374, "energy_above_hull_meV_per_atom": 0, "cohesive_energy_eV_per_atom": 4.6, "band_gap_eV": 1.82, "gap_is_direct": true, "least_direct_gap_eV": 1.82, "density_g_per_cm3": 5.76, "volume_Å3_per_atom": 24.48, "magnetic_order": "antiferromagnetic", "kind_of_order_is_decided_in_this_method": true, "net_moment_μB_per_formula_unit": 0.0, "formation_energy_with_spin_orbit_eV_per_atom": -2.4, "band_gap_with_spin_orbit_eV": 1.66, "dimensions_of_bonding": 3, "is_polar": false, "nearest_neighbours_Å": {"Np–O": 2.02, "Cs–O": 2.97}, "neighbours": {"Cs": "6 O at 2.97 to 3.07 Å", "Np": "6 O (4 at 2.02 and 2 at 2.22 Å) [NpO₆ octahedron, uneven bonds]", "O1": "2 Np at 2.22 Å (180° apart) and 4 Cs at 2.97 Å", "O2": "1 Np at 2.02 Å and 5 Cs (1 at 2.99, 2 at 3.05 and 2 at 3.07 Å)"}, "shortest_distances_of_other_pairs_Å": {"Cs–Np": 3.71}, "lowest_mixture_of_other_formulas": [{"formula": "Cs6NpO6", "space_group": "R-3", "share_of_atoms": 0.65, "formation_energy_eV_per_atom": -2.14, "structure_is_by_analogy": true}, {"formula": "Cs2NpO4", "space_group": "I4/mmm", "share_of_atoms": 0.35, "formation_energy_eV_per_atom": -2.748, "structure_is_from": "the Materials Project"}], "energy_above_that_mixture_meV_per_atom": -21}, "notes_on_the_results": {"notes": ["Through its 6 O, Np shares corners with 2 Np (Np–O–Np 180°). That count leaves out Cs.", "Only estimates put some other structures of this formula higher, so one may still be lower. They rest partly on a stored DFT result in the DFT code's r²SCAN, shifted by a fit to the scale of the DFT code's r²SCAN+rVV10, and partly on a structure that a learned potential relaxed, and DFT didn't."]}, "run_times": {"relaxation_and_ground_state": ["The learned potential PET-OMat, first guess at the structure, which DFT may not use (10 atoms): 8 s on 4 vCPUs (AMD EPYC).", "r²SCAN+rVV10 single point, 6 runs: from 16 s (10 atoms, 45 k-points, light settings) to 50 s (10 atoms, 96 k-points, spin-polarised, light settings) on 4 vCPUs (Intel Xeon), summing to 3.1 min.", "r²SCAN+rVV10 single point, 9 runs (spin-polarised): from 14 s (20 atoms, 24 k-points, light settings) to 2.0 min (20 atoms, 96 k-points) on 16 vCPUs (Intel Xeon), summing to 5.4 min.", "r²SCAN+rVV10 relaxation (10 atoms, 45 k-points, spin-polarised, 8 steps): 69 s on 16 vCPUs (Intel Xeon).", "r²SCAN+rVV10 single point with band energies, 3 runs (20 atoms, spin-polarised): from 31 s (18 k-points, bands at 12 k-points) to 2.2 min (96 k-points, bands at 88 k-points) on 16 vCPUs (Intel Xeon), summing to 4.2 min.", "r²SCAN+rVV10+SOC single point with band energies, 2 runs (20 atoms, 18 k-points): 2.9 min (bands at 12 k-points) and 30 min (with a search for the band edges over many further k-points) on 16 vCPUs (Intel Xeon).", "Together these used 12 vCPU-hours."]}}